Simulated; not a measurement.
{"step": "C2H5* → CH3CH* + H*", "face": "ZrSi₂(021)", "about": "Part of a network of reactions for the thermal atomic layer deposition of ZrSi2 on itself. The slab was cut from the crystal at rev-vdW-DF2's lattice (a = 3.698, b = 14.789, c = 3.674 Å), and is 8.9 Å thick, with its lowest 56% of atoms held and Si outermost. In rev-vdW-DF2 it had the lowest surface energy, by only 2.8%, of 36 endings of 9 low-index faces that aren't polar, each in its smallest cell, at chemical potentials midway between those of the film's equilibria with its two neighbouring solids. In rev-vdW-DF2's tests of this slab with Cl, CO and an adatom, a finer k-mesh than the energies' moved an energy of adsorption by up to 0.02 eV (1.3%), a wider cell (where the site was the same) by 0.03 eV (2.3%), and more held layers by 0.10 eV (7.1%), where the percentages are of those energies' mean size. By rev-vdW-DF2's static energies this ending would take up more Si even at the film's Si-poor limit, so a lone fragment here binds to a face that would probably be partly covered.", "method": "Plane-wave PAW DFT in our DFT code. rev-vdW-DF2 made the structures and vibrations, from starts that learned potentials proposed, and r²SCAN+rVV10, optB88-vdW and RPBE are single points on those structures. optB88-vdW is close kin to rev-vdW-DF2, so their agreement shows little, and RPBE has no dispersion, so it binds large fragments too weakly. A star marks what is adsorbed. Each fragment is alone in its cell on a clean face, where a film that grows is crowded and rough. Energies are electronic, with no zero-point energy unless they say so. The slab is Zr18Si36, with its lowest 30 atoms held, in a cell of 0.92 nm² by 25 Å, with a dipole correction. Its k-mesh is 2×2 shifted for structures and 3×3 for energies, which are extrapolated from a Gaussian smearing of 0.2 eV. Each energy had a search for lower electronic states. rev-vdW-DF2's also tested for a magnet, and the other methods have spin only where it found one. Wavenumbers are with the slab held still, so by the reduced mass the stretch of a bond to one of its atoms is too low, by up to about half where that atom is much the lighter. Reactants and products are each at their lowest found, and apart, from runs that aren't among those timed here. Atoms count as bonded within 1.22 times the sum of their covalent radii plus 0.1 Å, and hollows of different stacking aren't told apart.", "search": "The learned potential PET-MAD began 18 scans and 40 guesses with the bonds half made, and refined the lowest, which it also tried at 24 other places. Another learned potential climbed from 32 copies of the lowest tops. DFT tried 3 of the lowest paths, and a lower one may exist. Moves between sites and conformers are taken to be faster than the step. One calculator jumped between all these structures, which is the likely cause of any warning on its trajectory's energy.", "known_errors": ["Against 15 barriers of small molecules on Ru, Rh, Ir and NiAl, derived from measurements (three are those of functionals that match molecular beams, one of them RPBE), the mean absolute error was 0.41 eV (46% of the mean size) in rev-vdW-DF2, 0.50 (55%) in r²SCAN+rVV10, 0.35 (39%) in optB88-vdW and 0.16 (18%) in RPBE. On average rev-vdW-DF2 put the 7 from the gas 0.56 eV (77%) too low, the 5 splittings on the surface 0.29 eV (31%) too low and the 3 recombinations 0.28 eV (22%) too high. In rev-vdW-DF2, 29 differences between them of over 0.2 eV (0.87 on average) were 58% off, and 86% had the right sign. So rev-vdW-DF2 missed our pass mark (0.2 eV and 25%, with differences under 50% off and 85% right in sign). RPBE met it. Trends between faces are barely tested. No measured case had a halogen, a precursor or a large ligand, or was on Mo or a silicide.", "A random 162 steps were searched again on PET-MAD alone, about three times as hard and from another seed. In rev-vdW-DF2 its top was over 0.1 eV lower (about 14% of a typical barrier) in 24, and that much higher in 11. Only 10 of the lower ones were converged saddles that lead to the products, and those were at most 0.5 eV lower.", "As a test of the program alone, VASP made r²SCAN+rVV10 single points on the same structures for 1099 steps of smaller fragments without spin. Its barriers differed from our DFT code's by a mean 0.004 eV (0.6% of their mean size), and by at most 0.03."], "outcome": "The top is a saddle that was converged on DFT's forces, with a negative curvature along its mode. DFT relaxations from its two sides gave the structures before and after it. Those could stop at 0.05 eV/Å, so either may be a shelf and no true minimum.", "top_above_the_reactants_eV": {"rev-vdW-DF2": 1.04, "r²SCAN+rVV10": 1.14, "optB88-vdW": 1.07, "RPBE": 1.14, "range": "0.10 eV, 9% of their mean size (0.10 eV without RPBE)"}, "reaction_energy_eV": {"rev-vdW-DF2": 0.34, "r²SCAN+rVV10": 0.34, "optB88-vdW": 0.34, "RPBE": 0.43, "range": "0.09 eV, 25% of their mean size (0.00 eV without RPBE)", "signs": "agree"}, "rates": {"about": "By transition-state theory, at kT/h over the highest in free energy of the top and the two sides, with no tunnelling, diffusion or count of equivalent paths. Where two fragments meet, a constant is per site, and is to be multiplied by both coverages. The adsorbate's atoms vibrate harmonically on a rigid slab, with imaginary modes and those under 50 cm⁻¹ raised to that, which understates the entropy of what is loosely bound.", "°C": [200, 300, 400], "forward": {"rev-vdW-DF2_zero_point_change_to_the_top_eV": -0.17, "rev-vdW-DF2_prefactor_over_the_top_at_300_°C_per_s": "4.1e+12", "log10_rate_constant_per_s": {"rev-vdW-DF2": [3.2, 4.9, 6.1], "r²SCAN+rVV10": [2.2, 4.1, 5.4], "optB88-vdW": [2.9, 4.7, 5.9], "RPBE": [2.2, 4.0, 5.4], "range": [1.0, 0.9, 0.7], "range_without_RPBE": [1.0, 0.8, 0.7]}}, "backward": {"rev-vdW-DF2_zero_point_change_to_the_top_eV": -0.03, "rev-vdW-DF2_prefactor_over_the_top_at_300_°C_per_s": "6.0e+12", "log10_rate_constant_per_s": {"rev-vdW-DF2": [5.6, 6.9, 7.8], "r²SCAN+rVV10": [4.6, 6.0, 7.0], "optB88-vdW": [5.3, 6.6, 7.5], "RPBE": [5.5, 6.8, 7.7], "range": [1.0, 0.9, 0.8], "range_without_RPBE": [1.0, 0.9, 0.8]}}}, "in_rev-vdW-DF2": {"apart": {"C2H5*": "C to 1 Si and 1 Zr; H to 1 Zr", "CH3CH*": "C to 1 Si and 1 Zr", "H*": "H to 1 Si and 1 Zr"}, "along_the_path": {"before": {"eV_against_the_top_on_the_structures_mesh": -1.04, "parting_C1–H3_Å": 1.13, "bonded": "C to 1 Si and 1 Zr; H to 1 Zr"}, "top": {"eV_against_the_top_on_the_structures_mesh": 0.0, "parting_C1–H3_Å": 1.8, "bonded": "C to 1 Si and 1 Zr; H to 1 Si and 1 Zr"}, "after": {"eV_against_the_top_on_the_structures_mesh": -0.25, "parting_C1–H3_Å": 2.73, "bonded": "C to 1 Si and 1 Zr; H to 1 Si and 2 Zr"}}, "at_the_top": {"bonds_to_the_slab_Å": {"C1–Si(s)": [1.89], "C1–Zr(s)": [2.48], "H3–Si(s)": [1.85], "H3–Zr(s)": [1.99]}, "own_bonds_Å": {"C1–H2": 1.1, "C1–C4": 1.52, "C4–H5": 1.1, "C4–H6": 1.1, "C4–H7": 1.1}, "bader_charge_e": -1.16, "bader_charges_e": {"C1": -0.94, "H2": 0.03, "H3": -0.28, "C4": 0.03, "H5": 0.01, "H6": 0.0, "H7": -0.0}, "work_function_eV": {"clean": 4.95, "with_it": 4.62}, "d_band_centre_of_the_bonded_atoms_when_clean_eV": 1.3, "largest_move_of_a_slab_atom_Å": 0.09, "wavenumbers_cm-1": "859i 97 139 200 260 325 526 587 928 947 996 1023 1211 1352 1391 1427 1429 2908 2941 2961 2998", "structure_Å": "C1 0.00 0.00 0.89; H2 -0.43 -0.95 1.24; H3 -1.74 0.30 0.55; C4 0.36 0.92 2.04; H5 1.00 0.39 2.77; H6 -0.54 1.26 2.58; H7 0.91 1.82 1.71; Zr(s) -0.98 1.10 -1.10; Si(s) 1.24 -0.45 -0.46; Si(s) -3.51 0.60 0.06"}}, "run_times": ["a search for a fragment's poses with the learned potential PET-MAD (61 atoms): 253 s on 16 vCPUs (Intel Xeon).", "a search for a step's saddles with the learned potential PET-MAD (61 atoms): 631 s on 16 vCPUs (AMD EPYC).", "rev-vdW-DF2 search for a saddle and its ends in our DFT code, with the learned potential PET-MAD choosing the steps (61 atoms): 522 s on 16 vCPUs (AMD EPYC).", "rev-vdW-DF2 relaxation of a slab in our DFT code (54 atoms): 18 s on 16 vCPUs (AMD EPYC).", "rev-vdW-DF2 single point on a slab in our DFT code, with a search for lower electronic states, 3 runs (54 to 61 atoms): 11 to 212 s each on 16 vCPUs (AMD EPYC, Intel Xeon).", "r²SCAN+rVV10 single point on a slab in our DFT code, with a search for lower electronic states, 2 runs (54 to 61 atoms): 90 to 105 s each on 16 vCPUs (Intel Xeon).", "optB88-vdW single point on a slab in our DFT code, with a search for lower electronic states, 2 runs (54 to 61 atoms): 34 to 50 s each on 16 vCPUs (Intel Xeon).", "RPBE single point on a slab in our DFT code, with a search for lower electronic states, 2 runs (54 to 61 atoms): 16 to 25 s each on 16 vCPUs (AMD EPYC).", "searches for saddles and their ends with a learned potential, and not DFT (61 atoms): 13 s on one shared H100.", "rev-vdW-DF2 force constants of an adsorbate by finite differences in our DFT code, 2 runs (61 atoms): 284 to 862 s each on 16 vCPUs (Intel Xeon)."]}